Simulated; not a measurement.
{"formula": "Pr2AuP2O", "space_group": "C2/m", "property": "plasma frequency and Fermi velocity", "method": {"name": "r²SCAN", "program": "Our DFT code and BoltzTraP2 26.3.1", "known_error": "In our tests on 28 metals, its plasma frequencies missed the measured ones by 13% in the median and were mostly too high, most of all in the magnets Fe and FeSn, at 1.7 and 2.6 times the measured."}, "notes": ["BoltzTraP2 interpolated the bands from 1700 irreducible k-points. The sums over the Fermi surface are at 300 K, without spin–orbit coupling. The plasma frequency is Drude's, unscreened. All electrons are taken to have one mean free path λ, which isn't calculated. Correlations that make electrons heavier are left out.", "The remaining notes are on the crystal's structure and ground state.", "Pr is calculated as trivalent, with its 4f electrons held in the core, so their moment and levels are left out. Its PAW file is pslibrary's, regenerated with an added f projector that was set by agreement with VASP.", "The ground state's values with spin–orbit coupling are our DFT code's without it, plus the changes that VASP finds in r²SCAN, since our DFT code can't add it with our PAW files that hold 4f electrons in the core."], "caution": "Some of these results are doubtful; see the notes after them.", "values": {"plasma_frequency_eV": 1.11, "rms_fermi_velocity_1e5_m_per_s": 3.76, "resistivity_times_mean_free_path_1e-16_ohm_m2": 162, "lowest_plasma_frequency_eV": 0.67, "highest_plasma_frequency_eV": 1.32, "resistivity_times_mean_free_path_along_best_axis_1e-16_ohm_m2": 120, "resistivity_times_mean_free_path_along_worst_axis_1e-16_ohm_m2": 316}, "structure": {"cell": {"a": 15.418, "b": 4.249, "c": 10.003, "beta": 130.92}, "sites": [["Pr", "4i", 0.1319, 0, 0.3118], ["Pr", "4i", 0.1743, 0, 0.7326], ["Au", "4i", 0.4128, 0, 0.1257], ["P", "4i", 0.1451, 0, 0.0245], ["P", "4i", 0.452, 0, 0.5473], ["O", "4i", 0.2789, 0, 0.631]], "relaxed_in": "r²SCAN", "starting_structure": "a measured one from the Crystallography Open Database"}, "ground_state": {"method": "r²SCAN", "program": "our DFT code", "energy_above_hull_meV_per_atom": 0, "magnetic_order_without_4f_moments": "none"}, "notes_on_the_results": {"notes": ["The plasma frequency is 1.32 eV at 11° from the normal to the ab plane, 1.22 along b and 0.67 at 11° from a, with a root mean square of 1.11.", "The resistivity times λ is 120 × 10⁻¹⁶ Ω m² at 12° from the normal to the ab plane, 141 along b and 316 at 12° from a, with a harmonic mean of 162.", "In this method it has few carriers, whose number rests on a slight overlap of the bands, so these figures are only rough.", "The remaining notes are on the crystal's structure and ground state.", "The ground state's bands, in r²SCAN, touch or overlap only slightly, and that functional can close a real gap."]}, "run_times": {"this_property": ["Our DFT code, r²SCAN single point with band energies, 7 runs (12 atoms, 192 k-points): from 10 s (bands at 85 k-points) to 39 s (bands at 1,700 k-points) on 16 vCPUs (AMD EPYC), summing to 2.1 min.", "BoltzTraP2, band interpolation and Boltzmann transport, 4 runs (12 atoms, 3 bands): from 3 s (85 irreducible k-points) to 14 s (1,700 irreducible k-points) on 4 vCPUs (AMD EPYC), summing to 24 s.", "Together these used 36 vCPU-minutes."]}}